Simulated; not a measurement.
{"formula": "C9H3FMn2O6", "space_group": "C2/c", "property": "refractive index and optical absorption", "method": {"name": "r²SCAN+rVV10 by independent particles, moved to HSE06's gap, without excitons, local fields, phonons or spin–orbit coupling", "program": "dft", "known_error": "We have no test on magnets, and in our tests on 54 other crystals with direct gaps over 1.2 eV, it missed the refractive index measured below the gap by 3% on average."}, "notes": ["In a magnet one shift for all transitions is crude, and those within an ion's own shell, which colour many such crystals, are missing.", "The onsets share the error of HSE06's gap. We have no test on such magnets, and in our tests on 44 magnetic insulators of 3d metals HSE06 missed the measured gap by 0.7 eV on average.", "Coordinates of k are in the reciprocal axes of the conventional cell.", "The remaining notes are on the crystal's structure and ground state.", "Without a U, the gap in r²SCAN+rVV10 of a compound with moments on an open d shell can be several times too narrow.", "r²SCAN+rVV10 can choose the wrong magnetic order, or give one to a crystal that really has none."], "structure": {"cell": {"a": 10.499, "b": 19.202, "c": 5.183, "beta": 114.97}, "sites": [["Mn", "8f", 0.154, 0.0556, 0.1281], ["H", "4e", 0, 0.5399, 0.25], ["H", "8f", 0.1546, 0.2665, 0.1829], ["C", "4e", 0, 0.5964, 0.25], ["C", "4e", 0, 0.7408, 0.25], ["C", "4e", 0, 0.8186, 0.25], ["C", "8f", 0.0875, 0.2952, 0.9944], ["C", "8f", 0.0911, 0.3676, 0.9902], ["C", "8f", 0.1927, 0.4084, 0.2344], ["O", "8f", 0.0767, 0.1513, 0.979], ["O", "8f", 0.2199, 0.3916, 0.4837], ["O", "8f", 0.2519, 0.0392, 0.8357], ["F", "4e", 0, 0.0131, 0.25]], "relaxed_in": "r²SCAN+rVV10", "starting_structure": "a measured one from the Crystallography Open Database"}, "values": {"refractive_index_at_long_wavelengths": 1.74, "electronic_permittivity": 3.03, "refractive_index_at_589_nm": 1.78, "refractive_index_at_589_nm_by_polarisation": {"at 13° from a": 1.57, "along b": 1.87, "at 38° from c": 1.89}, "birefringence_at_long_wavelengths": 0.294, "birefringence_at_589_nm": 0.323, "abbe_number": 26, "onset_of_direct_absorption_at_1_per_μm_eV": 3.81, "onset_above_band_gap_eV": 0.11, "onset_of_direct_absorption_at_10_per_μm_eV": 5.26, "direct_absorption_at_589_nm_per_μm": 0, "efficiency_of_an_ideal_solar_cell_0.5_μm_thick_by_direct_absorption_percent": 0.2}, "ground_state": {"method": "r²SCAN+rVV10", "program": "dft", "energy_above_hull_meV_per_atom": 166, "magnetic_order": "antiferromagnetic"}, "notes_on_the_results": {"notes": ["Every transition is moved up by 1.65 eV, which makes the least direct gap 3.80 eV, as in HSE06. The band gap in HSE06 is 3.71 eV, and without phonons nothing is absorbed between the two.", "The transition across r²SCAN+rVV10's least direct gap, at a point near k = (0.15, 0.54, 0.02), is forbidden or nearly so: its Kane energy 2|p|²/m is under 0.01 eV. The first transition at that point whose mean Kane energy is 1 eV or more lies 2.58 eV higher.", "The polarisations' onsets lie close together: their spread, from where one reaches 1 per μm to where all do, is 0.06 eV.", "Up to 11 eV, the mean ε₂, smoothed, has peaks of 0.58 at 4.1 eV, 5.5 at 6.2 eV, 2.2 at 7.0 eV and 1.6 at 9.0 eV."]}, "run_times": {"this_property": ["HSE06 single point with band energies (42 atoms, 16 k-points, bands at 5 k-points, spin-polarised): 99 s on 16 vCPUs (AMD EPYC).", "r²SCAN+rVV10 single point with independent-particle optics, 2 runs (42 atoms, 80 k-points, spin-polarised): 1.7 min (1 k-point for the optics, 77 empty bands) and 58 min (130 empty bands) on 16 vCPUs (AMD EPYC).", "Together these used 16 vCPU-hours."]}}